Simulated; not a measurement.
{"formula": "Y3In2Al4", "space_group": "C2/m", "property": "orbital make-up of the electronic states", "method": {"name": "r²SCAN, with Löwdin's projections of the states", "program": "our DFT code", "known_error": "In our tests on 61 crystals, our DFT code and VASP agreed within 0.05 eV on a centre and 1 point on a share nine times in ten, but another choice of orbitals often changes a share by 10 to 60% of itself, and typically moves a centre by 0.1 eV, or by 0.3 for an early metal's d and 0.7 for a metal's p."}, "notes": ["Our DFT code projects the states on free atoms' orbitals, made orthogonal by Löwdin's method, and our own script averages over energy, so counts and shares are approximate.", "A shell's centre is the mean energy of the middle 80% of its filled states, over all its element's atoms, and its marks are the means around their 10% and 90% points. Its count includes its share of the bonds, so a formally empty shell has one too.", "Energies are from the Fermi level, and states are counted down to −17 eV. A shell may have gaps between its marks, so its centre is a mean and needn't be a level. Weight in a distant band can pull a mark far out, and the centre too.", "Densities of states are of both spins, and are converged to about 5%, except beside narrow peaks and in dips. Those at the Fermi level are averaged over about 0.1 eV, so beside a steep edge they take in its tail.", "The rest of the states lies in shells that aren't named, such as most elements' outer s, or in no orbital, as between the atoms. Most metals' empty p shells aren't projected on, so their neighbours' counts and shares take in part of that weight.", "The d shell of Y is wide enough to take in part of the neighbours' states, so its weight in the filled states and at the Fermi level can be too high.", "These states are calculated without spin–orbit coupling, which would split In 5p."], "values": {"filled_shells": {"Y 4d": {"electrons_per_atom": 2.3, "centre_eV": -2.07, "lower_mark_eV": -6.0, "upper_mark_eV": -0.3}, "In 5s": {"electrons_per_atom": 1.0, "centre_eV": -6.6, "lower_mark_eV": -8.4, "upper_mark_eV": -3.3}, "In 5p": {"electrons_per_atom": 2.2, "centre_eV": -2.9, "lower_mark_eV": -6.5, "upper_mark_eV": -0.8}, "Al 3p": {"electrons_per_atom": 2.2, "centre_eV": -2.95, "lower_mark_eV": -6.7, "upper_mark_eV": -0.9}}, "states_at_the_fermi_level_per_eV_per_atom": 0.35, "mean_states_per_eV_per_atom_in_ranges_from_the_fermi_level": {"−1.5 to 0 eV": 0.47, "−0.3 to 0 eV": 0.4, "0 to 0.3 eV": 0.33, "0 to 1.5 eV": 0.41}, "shares_at_the_fermi_level_percent": {"Y 4d": 58, "Al 3p": 22, "In 5p": 12, "In 5s": 2, "the rest": 7}, "states_at_the_fermi_level_per_eV_per_atom_of_its_element": {"Y 4d": 0.61, "In 5s": 0.025, "In 5p": 0.19, "Al 3p": 0.17}}, "structure": {"cell": {"a": 10.795, "b": 4.635, "c": 8.796, "beta": 114.27}, "sites": [["Y", "2a", 0, 0, 0], ["Y", "4i", 0.336, 0, 0.3309], ["In", "4i", 0.3825, 0, 0.7191], ["Al", "4i", 0.0489, 0, 0.3874], ["Al", "4i", 0.2669, 0, 0.9418]], "relaxed_in": "r²SCAN", "starting_structure": "a calculated one from the Alexandria database"}, "ground_state": {"method": "r²SCAN", "program": "our DFT code", "energy_above_hull_meV_per_atom": 50, "magnetic_order": "none"}, "notes_on_the_results": {"notes": ["Within 1.5 eV of the Fermi level the density of states, per eV and atom and averaged over about 0.1 eV, is highest (0.77) at the upper end of that range. Within 1.5 eV of the Fermi level it is lowest (0.28) at +0.35 eV."]}, "run_times": {"this_property": ["Our DFT code, r²SCAN single point with density of states (9 atoms, 9×9×9 k-mesh, 16×16×16 k-mesh for the density of states): 57 s on 16 vCPUs (AMD EPYC)."]}}